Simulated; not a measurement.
{"material": "Ag(111) on LaAlO₃(11−20) (rhombohedral perovskite structure)", "family": "metal films on oxides and halides", "design": {"metal": "Ag(111)", "substrate": "LaAlO3(11-20)"}, "interface": "Ag(111) on LaAlO₃(11−20) (rhombohedral perovskite structure)", "metal_structure": "fcc", "model": "A clean film on a clean face, at 0 K. It is strained to a common cell with at least six of its atoms to a layer, and never to a smaller one or a multiple of that, even where the two lattices match, so it usually meets the face at many different sites. The work of adhesion is the work to part them, or twice the metal's surface energy if that is less. The contact angle follows from it by the Young–Dupré equation.", "method": "r²SCAN+rVV10 with PAW at 450 eV, in the DFT code. The learned potential PET-MAD searched for the face's reconstruction and the film's placing, and DFT relaxed the lowest that it found, with the ceramic's lower half held and the film's outer layers rigid. There is no dipole correction. Each material's crystal and surface energy, and an insulator's band edges, were calculated once beforehand, and aren't among this design's timed runs.", "check_against_measurements": {"summary": "The work of adhesion was compared with published wetting, mostly read at second hand (Harding 1970, Ogino 1973, Li 1992, Gladkikh 2015, and others). Nearly all is of liquid drops, whose works were divided by 0.78, the median ratio of the liquids' measured tensions to the calculated surface energies. On 46 pairs, changes were 0.73 J/m² off, against 0.84 for predicting none, but changes of substrate alone were no better than predicting none, and Fe, Co and Ni on silica came out about 1 J/m² too low. So the least change is supported only for a change of metal. A single contact angle, fitted to all pairs, does better, at 0.60. Pairs that reacted in the laboratory were left out, though some are allowed here, such as Ti on MgO. The angle was not scored, and the height and the barrier are unchecked. Three pairs that were found later, on Y₂O₃ and BaTiO₃, were missed by 0.4 to 0.6 J/m², and leave those figures nearly as they are. Only 16 of the listed crystals were compared, so the rest are unchecked, as are films of Sb, Bi and compounds.", "properties": {"work of adhesion": {"bar": "missed, with an error in a change of 0.73 J/m² where at most 0.45 was allowed, and 73% of signs right where 80% were needed", "least_change_taken_as_resolved": "0.8 J/m²"}}, "failed": {"a work of adhesion's change between two substrates": "an error in a change of 0.68 J/m², against a bar of 0.45 and 0.60 for predicting no change"}}, "work_of_adhesion_J_per_m2": 0.77, "work_to_part_J_per_m2": 0.77, "work_to_part_before_sides_relax_J_per_m2": 0.81, "work_to_part_by_PET_MAD_J_per_m2": 0.48, "given_back_as_sides_relax_J_per_m2": {"film": 0.01, "ceramic": 0.03}, "contact_angle_degrees": 112, "metal_surface_energy_J_per_m2": 1.24, "ceramic_surface_energy_mean_of_both_faces_J_per_m2": 1.86, "first_layer_above_highest_ceramic_atom_angstrom": 2.24, "first_layer_to_nearest_ceramic_atom": {"Ag–O": {"least_angstrom": 2.33, "mean_angstrom": 2.9, "film_atoms": 11, "film_atoms_near_the_least": 4, "near_means_within_angstrom": 0.35}, "Ag–La": {"least_angstrom": 3.28, "mean_angstrom": 3.7, "film_atoms": 11, "film_atoms_near_the_least": 6, "near_means_within_angstrom": 0.35}, "Ag–Al": {"least_angstrom": 3.43, "mean_angstrom": 3.81, "film_atoms": 11, "film_atoms_near_the_least": 5, "near_means_within_angstrom": 0.35}}, "in_the_top_angstrom_of_a_cell_of_the_bare_face": "3 O and 2 La", "area_angstrom2": 80.8, "film_principal_strains": [0.0425, -0.0198], "angle_as_laid_between_film_shortest_in_plane_bond_and_face_shortest_repeat_degrees": 13.3, "k_mesh": [4, 3, 1], "electron_barrier_with_HSE06_edges_eV": 1.59, "ceramic_HSE06_gap_on_its_mesh_eV": 5.29, "barrier_range_over_the_middle_atoms_eV": 0.27, "barrier_definition": "The bulk's HSE06 conduction edge, lined up on the electrostatic potential at the slab's middle atoms, less the slab's r²SCAN+rVV10 Fermi level. The range is the span of those atoms' line-ups. That span is between single sites of a thin, relaxed slab, and isn't the mean's error. In 173 test designs the innermost atoms alone moved the mean by at most about 0.25 eV.", "bulk_HSE06_and_r2SCAN_edges_seconds_on_16_CPUs": 36, "crystals": ["LaAlO₃ is indexed in R-3c, with a = 5.353 Å, c = 13.077 Å, as DFT relaxed it. It started from the Crystallography Open Database's entry 1521190, which PET-MAD relaxed first."], "structure_relaxed_by_PET_MAD": {"cell_angstrom": [[-7.564, 0.0, 0.0], [0.027, -10.687, 0.0], [0.0, 0.0, 30.413]], "elements": ["O", "O", "O", "O", "O", "O", "La", "La", "La", "La", "Al", "Al", "Al", "Al", "O", "O", "O", "O", "O", "O", "O", "O", "O", "O", "O", "O", "La", "La", "La", "La", "Al", "Al", "Al", "Al", "O", "O", "O", "O", "O", "O", "O", "O", "O", "O", "O", "O", "La", "La", "La", "La", "Al", "Al", "Al", "Al", "O", "O", "O", "O", "O", "O", "O", "O", "O", "O", "O", "O", "La", "La", "La", "La", "Al", "Al", "Al", "Al", "O", "O", "O", "O", "O", "O", "Ag", "Ag", "Ag", "Ag", "Ag", "Ag", "Ag", "Ag", "Ag", "Ag", "Ag", "Ag", "Ag", "Ag", "Ag", "Ag", "Ag", "Ag", "Ag", "Ag", "Ag", "Ag", "Ag", "Ag", "Ag", "Ag", "Ag", "Ag", "Ag", "Ag", "Ag", "Ag", "Ag", "Ag", "Ag", "Ag", "Ag", "Ag", "Ag", "Ag", "Ag", "Ag", "Ag", "Ag"], "positions_angstrom": [[-3.793, -3.673, 5.5], [-3.779, -9.016, 5.5], [-7.539, -1.675, 5.5], [-7.526, -7.019, 5.5], [-1.891, -0.002, 6.412], [-1.878, -5.346, 6.412], [-1.884, -2.674, 6.418], [-1.871, -8.017, 6.418], [-5.666, -2.674, 6.457], [-5.652, -8.018, 6.457], [-0.005, -5.563, 6.594], [-0.018, -0.22, 6.594], [-3.751, -5.128, 6.594], [-3.737, -10.471, 6.594], [-5.66, -5.345, 6.539], [-5.673, -0.001, 6.539], [-3.727, -1.433, 7.615], [-3.713, -6.776, 7.615], [-0.043, -3.914, 7.616], [-0.029, -9.258, 7.616], [-0.064, -1.2, 8.091], [-0.05, -6.543, 8.091], [-3.705, -4.147, 8.091], [-3.692, -9.49, 8.091], [-5.666, -2.672, 9.063], [-5.653, -8.016, 9.063], [-5.66, -5.345, 9.209], [-5.673, -0.001, 9.209], [-1.877, -5.345, 9.22], [-1.891, -0.001, 9.22], [-3.788, -2.667, 9.187], [-3.774, -8.01, 9.187], [-7.544, -2.679, 9.187], [-7.531, -8.022, 9.187], [-1.884, -2.672, 9.292], [-1.871, -8.016, 9.292], [-7.448, -4.082, 10.464], [-7.434, -9.426, 10.464], [-3.884, -1.261, 10.464], [-3.871, -6.605, 10.464], [-7.454, -1.411, 10.614], [-7.441, -6.754, 10.614], [-3.878, -3.933, 10.614], [-3.864, -9.277, 10.614], [-1.891, -0.001, 11.798], [-1.878, -5.344, 11.798], [-1.889, -2.668, 11.835], [-1.87, -8.017, 11.836], [-5.669, -2.671, 11.846], [-5.653, -8.011, 11.847], [-7.537, -5.34, 11.884], [-7.554, 0.003, 11.889], [-3.78, -5.345, 11.883], [-3.764, -10.688, 11.888], [-5.658, -5.343, 12.02], [-5.673, -0.001, 12.024], [-3.71, -1.468, 13.01], [-3.689, -6.811, 13.009], [-0.067, -3.87, 13.006], [-0.045, -9.218, 13.011], [-3.721, -4.127, 13.468], [-3.697, -9.473, 13.484], [-0.054, -1.211, 13.484], [-0.029, -6.559, 13.462], [-5.671, -2.684, 14.496], [-5.645, -8.001, 14.494], [-5.655, -5.34, 14.606], [-5.674, 0.004, 14.603], [-1.874, -5.342, 14.625], [-1.89, 0.004, 14.674], [-3.768, -2.509, 14.474], [-3.739, -7.846, 14.48], [-0.013, -2.836, 14.479], [0.015, -8.172, 14.473], [-1.891, -2.671, 14.654], [-1.861, -8.01, 14.648], [-7.534, -4.292, 15.589], [-7.492, -9.6, 15.61], [-3.823, -1.078, 15.606], [-3.78, -6.397, 15.604], [-2.505, -2.783, 17.808], [-7.346, -1.782, 17.839], [-4.579, -0.84, 17.833], [-3.245, -5.692, 17.82], [-0.433, -4.725, 17.825], [-5.251, -3.71, 17.898], [-3.887, -8.66, 17.817], [-1.157, -7.609, 17.835], [-5.974, -6.711, 17.901], [-1.805, -10.544, 18.0], [-6.647, -9.564, 17.822], [-4.198, -2.456, 20.215], [-1.454, -1.528, 20.227], [-6.265, -0.518, 20.168], [-4.883, -5.386, 20.213], [-2.146, -4.427, 20.145], [-6.958, -3.449, 20.208], [-5.566, -8.315, 20.201], [-2.83, -7.33, 20.184], [-7.644, -6.342, 20.193], [-3.508, -10.246, 20.23], [-0.73, -9.24, 20.244], [-5.887, -2.159, 22.56], [-3.139, -1.188, 22.56], [-0.391, -0.216, 22.56], [-6.567, -5.074, 22.56], [-3.819, -4.102, 22.56], [-1.071, -3.131, 22.56], [-7.247, -7.988, 22.56], [-4.499, -7.017, 22.56], [-1.751, -6.045, 22.56], [-5.179, -9.932, 22.56], [-2.431, -8.96, 22.56], [-2.676, -2.807, 24.913], [-7.492, -1.835, 24.913], [-4.744, -0.864, 24.913], [-3.356, -5.721, 24.913], [-0.608, -4.75, 24.913], [-5.424, -3.778, 24.913], [-4.037, -8.636, 24.913], [-1.289, -7.664, 24.913], [-6.104, -6.693, 24.913], [-1.969, -10.579, 24.913], [-6.785, -9.608, 24.913]]}, "structure_relaxed_by_DFT": {"cell_angstrom": [[-7.564, 0.0, 0.0], [0.027, -10.687, 0.0], [0.0, 0.0, 30.413]], "elements": ["O", "O", "O", "O", "O", "O", "La", "La", "La", "La", "Al", "Al", "Al", "Al", "O", "O", "O", "O", "O", "O", "O", "O", "O", "O", "O", "O", "La", "La", "La", "La", "Al", "Al", "Al", "Al", "O", "O", "O", "O", "O", "O", "O", "O", "O", "O", "O", "O", "La", "La", "La", "La", "Al", "Al", "Al", "Al", "O", "O", "O", "O", "O", "O", "O", "O", "O", "O", "O", "O", "La", "La", "La", "La", "Al", "Al", "Al", "Al", "O", "O", "O", "O", "O", "O", "Ag", "Ag", "Ag", "Ag", "Ag", "Ag", "Ag", "Ag", "Ag", "Ag", "Ag", "Ag", "Ag", "Ag", "Ag", "Ag", "Ag", "Ag", "Ag", "Ag", "Ag", "Ag", "Ag", "Ag", "Ag", "Ag", "Ag", "Ag", "Ag", "Ag", "Ag", "Ag", "Ag", "Ag", "Ag", "Ag", "Ag", "Ag", "Ag", "Ag", "Ag", "Ag", "Ag", "Ag"], "positions_angstrom": [[-3.793, -3.673, 5.5], [-3.779, -9.016, 5.5], [-7.539, -1.675, 5.5], [-7.526, -7.019, 5.5], [-1.891, -0.002, 6.412], [-1.878, -5.346, 6.412], [-1.884, -2.674, 6.418], [-1.871, -8.017, 6.418], [-5.666, -2.674, 6.457], [-5.652, -8.018, 6.457], [-0.005, -5.563, 6.594], [-0.018, -0.22, 6.594], [-3.751, -5.128, 6.594], [-3.737, -10.471, 6.594], [-5.66, -5.345, 6.539], [-5.673, -0.001, 6.539], [-3.727, -1.433, 7.615], [-3.713, -6.776, 7.615], [-0.043, -3.914, 7.616], [-0.029, -9.258, 7.616], [-0.064, -1.2, 8.091], [-0.05, -6.543, 8.091], [-3.705, -4.147, 8.091], [-3.692, -9.49, 8.091], [-5.666, -2.672, 9.063], [-5.653, -8.016, 9.063], [-5.66, -5.345, 9.209], [-5.673, -0.001, 9.209], [-1.877, -5.345, 9.22], [-1.891, -0.001, 9.22], [-3.788, -2.667, 9.187], [-3.774, -8.01, 9.187], [-7.544, -2.679, 9.187], [-7.531, -8.022, 9.187], [-1.884, -2.672, 9.292], [-1.871, -8.016, 9.292], [-7.448, -4.082, 10.464], [-7.434, -9.426, 10.464], [-3.884, -1.261, 10.464], [-3.871, -6.605, 10.464], [-7.454, -1.411, 10.614], [-7.441, -6.754, 10.614], [-3.878, -3.933, 10.614], [-3.864, -9.277, 10.614], [-1.891, 0.001, 11.782], [-1.877, -5.342, 11.784], [-1.886, -2.667, 11.855], [-1.87, -8.018, 11.857], [-5.667, -2.673, 11.862], [-5.65, -8.012, 11.863], [-7.537, -5.341, 11.892], [-7.553, 0.002, 11.893], [-3.781, -5.344, 11.891], [-3.765, -10.687, 11.893], [-5.659, -5.342, 12.016], [-5.673, 0.001, 12.015], [-3.713, -1.477, 12.998], [-3.691, -6.82, 13.001], [-0.062, -3.859, 12.996], [-0.041, -9.207, 12.998], [-3.721, -4.125, 13.464], [-3.697, -9.47, 13.471], [-0.057, -1.211, 13.471], [-0.032, -6.556, 13.462], [-5.67, -2.677, 14.488], [-5.646, -8.002, 14.484], [-5.656, -5.341, 14.628], [-5.673, 0.003, 14.611], [-1.876, -5.342, 14.644], [-1.89, 0.003, 14.689], [-3.766, -2.502, 14.474], [-3.74, -7.843, 14.484], [-0.013, -2.837, 14.479], [0.013, -8.179, 14.473], [-1.891, -2.668, 14.63], [-1.862, -8.01, 14.628], [-7.536, -4.292, 15.571], [-7.495, -9.613, 15.588], [-3.818, -1.063, 15.584], [-3.781, -6.392, 15.59], [-2.488, -2.8, 17.781], [-7.334, -1.798, 17.818], [-4.566, -0.843, 17.815], [-3.24, -5.691, 17.8], [-0.418, -4.749, 17.808], [-5.237, -3.722, 17.865], [-3.876, -8.663, 17.811], [-1.151, -7.624, 17.81], [-5.968, -6.718, 17.87], [-1.795, -10.556, 17.964], [-6.637, -9.572, 17.801], [-4.193, -2.457, 20.159], [-1.457, -1.539, 20.165], [-6.264, -0.524, 20.121], [-4.889, -5.402, 20.155], [-2.14, -4.433, 20.104], [-6.951, -3.455, 20.154], [-5.57, -8.323, 20.147], [-2.833, -7.336, 20.136], [-7.646, -6.351, 20.144], [-3.502, -10.26, 20.176], [-0.734, -9.25, 20.184], [-5.898, -2.168, 22.466], [-3.15, -1.197, 22.466], [-0.402, -0.225, 22.466], [-6.579, -5.083, 22.466], [-3.831, -4.111, 22.466], [-1.083, -3.14, 22.466], [-7.259, -7.997, 22.466], [-4.511, -7.026, 22.466], [-1.763, -6.054, 22.466], [-5.191, -9.94, 22.466], [-2.443, -8.969, 22.466], [-2.688, -2.816, 24.819], [-7.504, -1.844, 24.819], [-4.756, -0.873, 24.819], [-3.368, -5.73, 24.819], [-0.62, -4.759, 24.819], [-5.436, -3.787, 24.819], [-4.048, -8.645, 24.819], [-1.3, -7.674, 24.819], [-6.116, -6.702, 24.819], [-1.98, -10.588, 24.819], [-6.796, -9.617, 24.819]]}, "run_times": ["search of a film's placings with PET-MAD (124 atoms): 50 s on 16 vCPUs (Intel Xeon).", "r²SCAN+rVV10 relaxation of a slab, 5 runs (44 to 124 atoms): 45 to 426 s each on 16 vCPUs (AMD EPYC, Intel Xeon).", "r²SCAN+rVV10 levels of a slab (124 atoms): 187 s on 16 vCPUs (Intel Xeon)."]}